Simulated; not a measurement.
{"formula": "TaNi7P2", "space_group": "I4/mmm", "property": "electric field gradients and quadrupole couplings", "method": {"name": "r²SCAN", "program": "our DFT code", "known_error": "In our tests on 74 crystals, 83 quadrupole couplings of various elements lay typically 10% from the measured ones, and within 25% four times in five, though small ones can be far off."}, "notes": ["The gradients are for atoms at rest. Vzz is the tensor's principal value of largest size. A coupling is the size of eQVzz/h, for the isotope's tabulated quadrupole moment Q (Stone, IAEA, INDC(NDS)-0833, 2021). A site's number counts its element's sites in the structure's order.", "Spin–orbit coupling is left out, which can move the gradients at and beside Ta. In our tests it moved some heavy elements' by next to nothing, and Bi's in Bi₂Se₃ by over half."], "caution": "Some of these results are doubtful; see the notes after them.", "values": {"sites": {"Ta": {"Vzz_1e21_V_per_m2": 4.8, "asymmetry": 0.0, "isotope": "181Ta", "quadrupole_coupling_size_MHz": 368, "highest_NQR_line_MHz": 78.8}, "Ni1": {"Vzz_1e21_V_per_m2": -0.01}, "Ni2": {"Vzz_1e21_V_per_m2": 2.11, "asymmetry": 0.0, "Vzz_axis": "along c", "isotope": "61Ni", "quadrupole_coupling_size_MHz": 8.26, "highest_NQR_line_MHz": 4.13}, "Ni3": {"Vzz_1e21_V_per_m2": 0.64, "asymmetry": 0.85, "Vzz_axis": "at right angles to c", "isotope": "61Ni", "quadrupole_coupling_size_MHz": 2.5, "highest_NQR_line_MHz": 1.39}, "P": {"Vzz_1e21_V_per_m2": 2.61, "asymmetry": 0.0}}}, "structure": {"cell": {"a": 3.674, "c": 17.564}, "sites": [["Ta", "2a", 0, 0, 0], ["Ni", "2b", 0, 0, 0.5], ["Ni", "4d", 0, 0.5, 0.25], ["Ni", "8g", 0, 0.5, 0.1029], ["P", "4e", 0, 0, 0.3227]], "relaxed_in": "r²SCAN", "starting_structure": "a calculated one from the Alexandria database"}, "ground_state": {"method": "r²SCAN", "program": "our DFT code", "energy_above_hull_meV_per_atom": 33, "magnetic_order": "none"}, "notes_on_the_results": {"notes": ["At Ni1, a coarser mesh of k-points changes the gradient by 188%.", "By Löwdin's projections, Ni1's d orbitals hold 8.83 electrons, and dxy + dx²−y² − (dxz + dyz)/2 − dz² is −0.04, with z along the axis of Vzz; Ni2's d orbitals hold 8.92 electrons, and dxy + dx²−y² − (dxz + dyz)/2 − dz² is +0.06, with z along the axis of Vzz; Ni3's d orbitals hold 8.85 electrons, and dxy + dx²−y² − (dxz + dyz)/2 − dz² is −0.10, with z along the axis of Vzz. These counts move charge from anions to cations, so they compare only between sites with like neighbours, and to about 0.03 electron. A positive imbalance makes Vzz more positive, but uneven p orbitals, which aren't counted, often outweigh it.", "The gradient at Ni1, Ni2 and Ni3 is less sure than the known error says. In our repeats of gradients over 0.3 × 10²¹ V/m² that passed our other checks, our DFT code's and VASP's sizes differed by over a quarter at 17 of 48 sites of Ni and 12 of 44 of Ir, against 4% of all others.", "At Ta and P, a coarser mesh of k-points may change the gradient by up to a quarter, or by 0.04 × 10²¹ V/m² where it is small.", "At Ni1 the asymmetry comes out as 0.00, with Vzz along c, and 61Ni's coupling and highest NQR line as 0.036 and 0.018 MHz. Only Vzz is given as a value, and it shows only that the gradient is near zero, since in a metal so small a one may be mostly the k-mesh's noise.", "Where the asymmetry is near 1, Vzz's sign and axis say little."]}, "run_times": {"this_property": ["Our DFT code, r²SCAN single point with electric field gradients (10 atoms, 3,456 k-points): 35 s on 16 vCPUs (AMD EPYC).", "Our DFT code, r²SCAN single point with electric field gradients (10 atoms, 1,600 k-points): 25 s on 4 vCPUs (AMD EPYC).", "Our DFT code, r²SCAN single point (10 atoms, 800 k-points): 38 s on 4 vCPUs (AMD EPYC).", "Together these used 14 vCPU-minutes."]}}